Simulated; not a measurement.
{"material": "Ti on AlN(000-1)", "family": "contacts to nitride semiconductors", "design": {"semiconductor": "AlN", "face": "(000-1)", "contact": "Ti"}, "name": "Ti on AlN(000-1)", "semiconductor": "AlN", "semiconductor_face": "(000-1)", "contact": "Ti", "contact_structure": "hcp", "contact_space_group": "P6_3/mmc", "spin": "none, so any magnetic order is left out", "terminating_element": null, "segregated_element": null, "method": "Periodic cells of alternating semiconductor and contact, each with two interfaces and its own orientation of the contact, which takes the strain. The learned potential PET-MAD chose each cell's endings and arrangement. Our DFT code then relaxed all but the semiconductor's middle in r²SCAN (PAW, 480 eV). A barrier joins r²SCAN's Fermi level to the bulk's HSE06 band edges through the electrostatic potential in that middle, with spin–orbit coupling in the valence edge. It is the named face's, and the interface energy is the mean of that face's and the opposite one's. The interface energy is against the bulk semiconductor and the strained contact, whose strain energy is the learned potential's, at the chemical potentials given, which are in the middle of any range that is left free, and against the pure element for any added atoms. That with no reservoir has each cell at the potentials that favour it least, of those that the two crystals allow. A relaxation has settled once its forces are under 0.12 eV/Å and the next step promises under 0.03 eV, or once they are under 0.35 eV/Å and two steps have gained under 0.03 eV.", "check_against_measurements": {"summary": "This method failed its comparison with measurements on such contacts. Against published electron barriers of 13 contacts on GaN and AlN, it was 1.16 eV off (root mean square), though studies of n-type and p-type layers differ by more than that among themselves. Within one study, the difference between two contacts was 1.00 eV off, which is worse than the 0.42 eV of predicting none. AlGaN₂, BN, most compounds and interface energies are unchecked. That comparison came before the search was made to favour stoichiometric faces, and a rerun of most of its cases was still worse than predicting none. The calculated gaps of GaN and AlN are 3.15 and 5.61 eV, against a measured 3.43 (Liu et al., MRS Proceedings) and 6.02 (Physical Review B 82, 075208, 2010). So these values are this method's, and aren't known to be a real contact's.", "properties": {}}, "notes": ["on this polar face the barrier is rough, as the potential's slope in the semiconductor's middle is followed in a straight line to the face", "every interface is clean and at 0 K; the search lets the outer 3 to 4 Å of each crystal mix, which for a reactive metal can take up most or all of the contact, as that may be only 11 Å thick", "the search is short and can miss the lowest arrangement, and the barriers have no image lowering or band bending", "the k-mesh is shifted to leave out the zone's centre, so states at a band's very edge aren't sampled; a negative barrier means that the Fermi level lies in the band, and its size is rough", "VASP supplied the band edges' small steps from the k-mesh to the true extrema, and the spin–orbit shift", "in choosing the cells, any more or less N than a stoichiometric face has was priced at whichever end of the semiconductor's range of chemical potentials favours it least", "the search could add or remove outer atoms, so the element that meets the contact needn't be the one that usually ends this face"], "caution": "Some of these results are doubtful; see the notes after them.", "electron_barrier_eV": 0.57, "hole_barrier_eV": 5.04, "hse06_band_gap_eV": 5.61, "interface_energy_J_per_m2": -0.97, "interface_energy_with_no_reservoir_J_per_m2": 0.84, "values_are": "means over the cells", "cells_without_a_result": 0, "barrier_standard_error_eV": 0.16, "barrier_standard_error_is": "from the 0.27 eV by which such a contact's cells usually scatter", "chemical_potentials_against_the_elements_eV": {"Al": -1.63, "N": -1.63, "Ti": 0.0}, "cells": [{"contact_face": "(10-11)", "contact_strains_percent": [-1.0, -4.9], "area_angstrom2": 58.5, "formula": "Al63N70Ti46", "electron_barrier_eV": 0.63, "hole_barrier_eV": 4.97, "interface_energy_J_per_m2": -0.6, "rough_electron_barrier_at_the_opposite_face_eV": 2.86, "k_mesh": [6, 4, 1], "largest_force_eV_per_angstrom": 0.053, "relaxation_settled": true, "thickest_mixed_layer_angstrom": 1.1, "contact_atoms": 46, "contact_atoms_over_3.6_angstrom_from_the_semiconductors": 24, "structure_from_the_learned_potential": {"lattice_angstrom": [[4.659, 2.69, 0.0], [-7.765, 8.069, 0.0], [5.206, -2.316, 36.739]], "species": ["Ti", "Ti", "Ti", "Ti", "Ti", "Ti", "Ti", "Ti", "Ti", "Ti", "Ti", "Ti", "Ti", "Ti", "Ti", "N", "N", "N", "N", "N", "N", "Al", "Al", "Al", "Al", "Al", "Al", "Al", "N", "N", "N", "N", "N", "N", "N", "Al", "Al", "Al", "Al", "Al", "Al", "Al", "N", "N", "N", "N", "N", "N", "N", "Al", "Al", "Al", "Al", "Al", "Al", "Al", "N", "N", "N", "N", "N", "N", "N", "Al", "Al", "Al", "Al", "Al", "Al", "Al", "N", "N", "N", "N", "N", "N", "N", "Al", "Al", "Al", "Al", "Al", "Al", "Al", "N", "N", "N", "N", "N", "N", "N", "Al", "Al", "Al", "Al", "Al", "Al", "Al", "N", "N", "N", "N", "N", "N", "N", "Al", "Al", "Al", "Al", "Al", "Al", "Al", "N", "N", "N", "N", "N", "N", "N", "Al", "Al", "Al", "Al", "Al", "Al", "Al", "N", "N", "N", "N", "N", "N", "N", "Al", "Al", "Al", "Al", "Al", "Al", "Al", "N", "N", "N", "N", "N", "N", "N", "Ti", "Ti", "Ti", "Ti", "Ti", "Ti", "Ti", "N", "Ti", "Ti", "Ti", "Ti", "Ti", "Ti", "Ti", "Ti", "Ti", "Ti", "Ti", "Ti", "Ti", "Ti", "Ti", "Ti", "Ti", "Ti", "Ti", "Ti", "Ti", "Ti", "Ti", "Ti"], "cartesian_positions_angstrom": [[-0.542, 8.005, -15.653], [-2.62, 9.861, -15.637], [1.394, 5.992, -15.585], [3.23, 3.837, -15.525], [1.342, 1.857, -15.58], [-0.459, 3.894, -15.514], [-2.384, 5.984, -15.467], [-4.555, 7.962, -15.259], [3.121, 1.9, -13.088], [-6.203, 7.201, -13.014], [1.547, 4.454, -13.028], [0.009, 7.131, -12.994], [-0.021, 1.816, -13.005], [-3.074, 7.175, -12.994], [-1.573, 4.46, -12.968], [-1.542, 8.105, -12.189], [-7.743, 8.073, -12.172], [-3.13, 5.395, -12.162], [-0.003, 5.366, -12.152], [1.564, 2.672, -12.163], [-1.574, 2.677, -12.142], [-4.658, 8.067, -10.239], [-1.554, 8.07, -10.257], [-3.107, 10.761, -10.251], [-3.106, 5.382, -10.234], [1.558, 2.689, -10.241], [0.003, 5.375, -10.227], [-1.555, 2.688, -10.222], [-3.11, 8.964, -9.676], [-4.664, 6.278, -9.668], [-6.207, 8.96, -9.672], [-1.552, 6.281, -9.667], [3.109, 3.582, -9.66], [-3.108, 3.591, -9.657], [0.004, 3.581, -9.658], [-3.106, 8.966, -7.75], [-6.211, 8.964, -7.748], [-4.661, 6.278, -7.746], [-1.553, 6.278, -7.751], [3.107, 3.585, -7.748], [0.001, 3.585, -7.747], [-3.106, 3.588, -7.746], [-1.554, 8.07, -7.177], [-7.763, 8.067, -7.177], [-3.107, 5.382, -7.176], [1.554, 2.686, -7.174], [-1.553, 2.689, -7.174], [-0.002, 5.38, -7.175], [-4.658, 8.07, -7.176], [-4.658, 8.07, -5.264], [-3.105, 5.38, -5.266], [-1.552, 8.07, -5.266], [-1.552, 2.69, -5.266], [-0.001, 5.379, -5.266], [0.001, -0.001, -5.266], [1.554, 2.688, -5.265], [1.552, 0.895, -4.684], [-4.658, 6.276, -4.685], [-3.106, 8.965, -4.684], [-3.107, 3.585, -4.685], [-1.554, 6.276, -4.685], [3.106, 3.586, -4.685], [0.001, 3.585, -4.685], [1.553, 0.897, -2.781], [-4.659, 6.276, -2.781], [-3.106, 8.966, -2.781], [-3.106, 3.586, -2.781], [-1.553, 6.276, -2.781], [3.106, 3.586, -2.781], [0.0, 3.586, -2.781], [-4.659, 8.069, -2.193], [-3.106, 5.38, -2.193], [-1.553, 8.069, -2.193], [-1.553, 2.69, -2.193], [0.0, 5.38, -2.193], [0.0, 0.0, -2.193], [1.553, 2.69, -2.193], [-4.659, 8.069, -0.294], [-3.106, 5.38, -0.294], [-1.553, 8.069, -0.294], [-1.553, 2.69, -0.294], [0.0, 5.38, -0.294], [0.0, 0.0, -0.294], [1.553, 2.69, -0.294], [1.553, 0.897, 0.294], [-4.659, 6.276, 0.294], [-3.106, 8.966, 0.294], [-3.106, 3.586, 0.294], [-1.553, 6.276, 0.294], [3.106, 3.586, 0.294], [0.0, 3.586, 0.294], [1.553, 0.897, 2.193], [-4.659, 6.276, 2.193], [-3.106, 8.966, 2.193], [-3.106, 3.586, 2.193], [-1.553, 6.276, 2.193], [3.106, 3.586, 2.193], [0.0, 3.586, 2.193], [-4.659, 8.069, 2.781], [-3.106, 5.38, 2.781], [-1.553, 8.069, 2.781], [-1.553, 2.69, 2.781], [0.0, 5.38, 2.781], [0.0, 0.0, 2.781], [1.553, 2.69, 2.781], [-4.658, 8.07, 4.66], [-3.105, 5.379, 4.662], [-1.552, 8.069, 4.66], [-1.552, 2.69, 4.661], [0.001, 5.378, 4.661], [0.001, 0.001, 4.661], [1.554, 2.691, 4.662], [1.553, 0.898, 5.291], [-4.66, 6.276, 5.291], [-3.105, 8.966, 5.291], [-3.106, 3.583, 5.294], [-1.552, 6.275, 5.292], [3.106, 3.587, 5.295], [-0.001, 3.585, 5.296], [-4.664, 6.278, 7.158], [-3.105, 8.968, 7.157], [-1.553, 6.274, 7.159], [1.554, 0.902, 7.158], [-3.108, 3.579, 7.162], [3.107, 3.59, 7.163], [-0.002, 3.586, 7.165], [-3.11, 5.375, 7.786], [-4.659, 8.075, 7.795], [-1.556, 8.066, 7.801], [0.003, 0.003, 7.799], [1.556, 2.693, 7.806], [-0.002, 5.375, 7.811], [-1.553, 2.69, 7.816], [-3.121, 5.372, 9.627], [-4.651, 8.088, 9.645], [0.017, 0.006, 9.648], [-1.559, 8.06, 9.654], [1.568, 2.7, 9.657], [-0.013, 5.357, 9.667], [-1.549, 2.693, 9.674], [-4.664, 6.279, 10.339], [-1.58, 6.256, 10.361], [-3.122, 3.585, 10.374], [1.569, 0.908, 10.37], [-3.099, 8.974, 10.37], [3.124, 3.592, 10.378], [0.009, 3.576, 10.393], [-6.164, 7.172, 11.882], [-0.044, 7.049, 11.929], [-3.185, 7.164, 11.91], [0.083, 1.79, 11.908], [3.174, 1.88, 11.935], [-1.65, 4.484, 11.965], [1.556, 4.46, 11.968], [-3.269, 5.386, 12.982], [-4.902, 5.973, 14.148], [-7.097, 7.994, 14.12], [-1.194, 1.86, 14.239], [-3.026, 3.842, 14.302], [1.619, 2.574, 14.168], [-2.041, 6.546, 14.218], [-4.203, 8.557, 14.286], [-0.188, 4.56, 14.355], [-2.12, 8.706, 16.446], [3.649, 2.61, 16.493], [1.705, 4.636, 16.565], [-0.192, 6.676, 16.503], [-4.034, 6.758, 16.65], [-6.051, 8.747, 16.604], [-0.222, 2.696, 16.662], [-2.096, 4.753, 16.688], [-3.992, 8.82, 18.816], [1.831, 2.762, 18.819], [-0.154, 4.801, 18.871], [-2.092, 6.805, 18.786], [-5.912, 6.898, 18.956], [-0.093, 0.83, 19.008], [-2.052, 2.83, 19.043], [-4.004, 4.895, 18.971]]}, "structure_relaxed_in_r2scan": {"lattice_angstrom": [[4.659, 2.69, 0.0], [-7.765, 8.069, 0.0], [5.355, -2.239, 36.627]], "species": ["Ti", "Ti", "Ti", "Ti", "Ti", "Ti", "Ti", "Ti", "Ti", "Ti", "Ti", "Ti", "Ti", "Ti", "Ti", "N", "N", "N", "N", "N", "N", "Al", "Al", "Al", "Al", "Al", "Al", "Al", "N", "N", "N", "N", "N", "N", "N", "Al", "Al", "Al", "Al", "Al", "Al", "Al", "N", "N", "N", "N", "N", "N", "N", "Al", "Al", "Al", "Al", "Al", "Al", "Al", "N", "N", "N", "N", "N", "N", "N", "Al", "Al", "Al", "Al", "Al", "Al", "Al", "N", "N", "N", "N", "N", "N", "N", "Al", "Al", "Al", "Al", "Al", "Al", "Al", "N", "N", "N", "N", "N", "N", "N", "Al", "Al", "Al", "Al", "Al", "Al", "Al", "N", "N", "N", "N", "N", "N", "N", "Al", "Al", "Al", "Al", "Al", "Al", "Al", "N", "N", "N", "N", "N", "N", "N", "Al", "Al", "Al", "Al", "Al", "Al", "Al", "N", "N", "N", "N", "N", "N", "N", "Al", "Al", "Al", "Al", "Al", "Al", "Al", "N", "N", "N", "N", "N", "N", "N", "Ti", "Ti", "Ti", "Ti", "Ti", "Ti", "Ti", "N", "Ti", "Ti", "Ti", "Ti", "Ti", "Ti", "Ti", "Ti", "Ti", "Ti", "Ti", "Ti", "Ti", "Ti", "Ti", "Ti", "Ti", "Ti", "Ti", "Ti", "Ti", "Ti", "Ti", "Ti"], "cartesian_positions_angstrom": [[-0.682, 7.938, -15.63], [-2.678, 9.875, -15.66], [1.288, 5.935, -15.612], [3.179, 3.823, -15.512], [1.3, 1.874, -15.582], [-0.584, 3.88, -15.532], [-2.551, 5.934, -15.494], [-4.566, 7.953, -15.258], [3.131, 1.896, -13.094], [-6.187, 7.238, -13.01], [1.561, 4.436, -13.015], [0.015, 7.164, -12.98], [-0.034, 1.79, -13.018], [-3.079, 7.241, -12.972], [-1.558, 4.481, -12.963], [-1.519, 8.136, -12.181], [-7.736, 8.057, -12.162], [-3.126, 5.432, -12.178], [0.01, 5.383, -12.165], [1.554, 2.638, -12.177], [-1.573, 2.687, -12.158], [-4.66, 8.059, -10.32], [-1.551, 8.083, -10.268], [-3.099, 10.753, -10.264], [-3.109, 5.394, -10.26], [1.558, 2.678, -10.267], [0.006, 5.385, -10.256], [-1.551, 2.69, -10.253], [-3.11, 8.962, -9.666], [-4.66, 6.275, -9.652], [-6.207, 8.961, -9.661], [-1.551, 6.284, -9.669], [3.108, 3.584, -9.667], [-3.101, 3.596, -9.663], [0.008, 3.588, -9.666], [-3.109, 8.963, -7.771], [-6.206, 8.963, -7.77], [-4.658, 6.28, -7.764], [-1.551, 6.281, -7.773], [3.109, 3.585, -7.773], [0.006, 3.586, -7.772], [-3.103, 3.591, -7.77], [-1.553, 8.071, -7.167], [-7.763, 8.068, -7.17], [-3.102, 5.382, -7.167], [1.557, 2.69, -7.168], [-1.55, 2.691, -7.172], [0.002, 5.381, -7.171], [-4.657, 8.07, -7.161], [-4.658, 8.07, -5.272], [-3.104, 5.381, -5.275], [-1.552, 8.07, -5.275], [-1.551, 2.689, -5.278], [0.002, 5.38, -5.277], [0.002, -0.0, -5.277], [1.554, 2.69, -5.276], [1.554, 0.898, -4.672], [-4.658, 6.276, -4.672], [-3.105, 8.967, -4.672], [-3.104, 3.587, -4.674], [-1.551, 6.277, -4.673], [3.108, 3.586, -4.674], [0.001, 3.587, -4.674], [1.553, 0.897, -2.781], [-4.659, 6.276, -2.781], [-3.106, 8.966, -2.781], [-3.106, 3.586, -2.781], [-1.553, 6.276, -2.781], [3.106, 3.586, -2.781], [0.0, 3.586, -2.781], [-4.659, 8.069, -2.193], [-3.106, 5.38, -2.193], [-1.553, 8.069, -2.193], [-1.553, 2.69, -2.193], [0.0, 5.38, -2.193], [0.0, 0.0, -2.193], [1.553, 2.69, -2.193], [-4.659, 8.069, -0.294], [-3.106, 5.38, -0.294], [-1.553, 8.069, -0.294], [-1.553, 2.69, -0.294], [0.0, 5.38, -0.294], [0.0, 0.0, -0.294], [1.553, 2.69, -0.294], [1.553, 0.897, 0.294], [-4.659, 6.276, 0.294], [-3.106, 8.966, 0.294], [-3.106, 3.586, 0.294], [-1.553, 6.276, 0.294], [3.106, 3.586, 0.294], [0.0, 3.586, 0.294], [1.553, 0.897, 2.193], [-4.659, 6.276, 2.193], [-3.106, 8.966, 2.193], [-3.106, 3.586, 2.193], [-1.553, 6.276, 2.193], [3.106, 3.586, 2.193], [0.0, 3.586, 2.193], [-4.659, 8.069, 2.781], [-3.106, 5.38, 2.781], [-1.553, 8.069, 2.781], [-1.553, 2.69, 2.781], [0.0, 5.38, 2.781], [0.0, 0.0, 2.781], [1.553, 2.69, 2.781], [-4.66, 8.068, 4.673], [-3.107, 5.377, 4.674], [-1.554, 8.067, 4.672], [-1.553, 2.688, 4.673], [-0.001, 5.377, 4.673], [-0.0, -0.001, 4.673], [1.553, 2.69, 4.675], [1.552, 0.896, 5.274], [-4.661, 6.274, 5.275], [-3.105, 8.964, 5.274], [-3.107, 3.582, 5.276], [-1.554, 6.274, 5.275], [3.106, 3.586, 5.278], [-0.002, 3.584, 5.279], [-4.664, 6.272, 7.166], [-3.105, 8.964, 7.165], [-1.555, 6.271, 7.166], [1.553, 0.897, 7.165], [-3.108, 3.578, 7.167], [3.108, 3.587, 7.171], [-0.002, 3.582, 7.172], [-3.11, 5.372, 7.755], [-4.659, 8.067, 7.756], [-1.557, 8.062, 7.77], [0.003, -0.002, 7.765], [1.556, 2.69, 7.763], [-0.004, 5.376, 7.771], [-1.556, 2.689, 7.779], [-3.126, 5.366, 9.631], [-4.662, 8.078, 9.638], [0.014, 0.004, 9.652], [-1.56, 8.057, 9.659], [1.57, 2.694, 9.649], [-0.014, 5.355, 9.658], [-1.549, 2.693, 9.674], [-4.663, 6.275, 10.275], [-1.579, 6.252, 10.302], [-3.126, 3.582, 10.314], [1.566, 0.905, 10.28], [-3.112, 8.965, 10.295], [3.123, 3.591, 10.298], [0.013, 3.579, 10.296], [-6.196, 7.166, 11.835], [-0.055, 7.021, 11.896], [-3.203, 7.197, 11.847], [0.059, 1.802, 11.851], [3.154, 1.869, 11.858], [-1.641, 4.482, 11.92], [1.554, 4.468, 11.884], [-3.28, 5.407, 12.911], [-4.904, 5.992, 14.094], [-7.068, 7.975, 14.175], [-1.18, 1.893, 14.21], [-3.021, 3.891, 14.254], [1.623, 2.589, 14.127], [-2.076, 6.58, 14.143], [-4.205, 8.599, 14.242], [-0.198, 4.601, 14.243], [-2.143, 8.767, 16.393], [3.658, 2.687, 16.413], [1.731, 4.709, 16.506], [-0.205, 6.718, 16.444], [-4.042, 6.761, 16.587], [-6.019, 8.799, 16.559], [-0.179, 2.766, 16.568], [-2.076, 4.774, 16.62], [-3.978, 8.864, 18.7], [1.82, 2.8, 18.707], [-0.103, 4.858, 18.799], [-2.079, 6.855, 18.706], [-5.894, 6.916, 18.895], [-0.093, 0.852, 18.921], [-1.998, 2.864, 18.95], [-3.986, 4.917, 18.867]]}}, {"contact_face": "(0001)", "contact_strains_percent": [5.8, 5.8], "area_angstrom2": 25.1, "formula": "Al27N31Ti18", "electron_barrier_eV": 0.49, "hole_barrier_eV": 5.12, "interface_energy_J_per_m2": -1.42, "rough_electron_barrier_at_the_opposite_face_eV": 2.55, "k_mesh": [6, 6, 1], "largest_force_eV_per_angstrom": 0.083, "relaxation_settled": true, "thickest_mixed_layer_angstrom": 1.1, "contact_atoms": 18, "contact_atoms_over_3.6_angstrom_from_the_semiconductors": 8, "structure_from_the_learned_potential": {"lattice_angstrom": [[4.659, 2.69, 0.0], [-4.659, 2.69, 0.0], [-0.01, -0.014, 36.61]], "species": ["Ti", "Ti", "Ti", "Ti", "Ti", "Ti", "N", "N", "N", "Al", "Al", "Al", "N", "N", "N", "Al", "Al", "Al", "N", "N", "N", "Al", "Al", "Al", "N", "N", "N", "Al", "Al", "Al", "N", "N", "N", "Al", "Al", "Al", "N", "N", "N", "Al", "Al", "Al", "N", "N", "N", "Al", "Al", "Al", "N", "N", "N", "Al", "Al", "Al", "N", "N", "N", "Al", "Al", "Al", "N", "N", "N", "Ti", "Ti", "Ti", "N", "Ti", "Ti", "Ti", "Ti", "Ti", "Ti", "Ti", "Ti", "Ti"], "cartesian_positions_angstrom": [[-1.557, 4.478, -15.522], [1.547, 4.478, -15.522], [-0.008, 1.788, -15.522], [1.551, 0.897, -13.006], [-0.002, 3.587, -13.005], [-1.555, 0.897, -13.005], [-4.66, 2.69, -12.151], [-1.554, 2.69, -12.151], [1.552, 2.69, -12.151], [-4.659, 2.689, -10.23], [1.553, 2.689, -10.23], [-1.553, 2.69, -10.23], [3.106, 3.586, -9.665], [-0.0, 3.585, -9.665], [-3.106, 3.586, -9.665], [1.553, 0.896, -7.748], [-1.554, 0.896, -7.748], [-0.0, 3.587, -7.748], [-1.553, 2.689, -7.177], [1.552, 2.689, -7.177], [-4.659, 2.69, -7.177], [-1.553, 2.69, -5.265], [0.0, -0.001, -5.265], [1.554, 2.69, -5.265], [1.552, 0.896, -4.686], [-1.553, 0.896, -4.686], [0.0, 3.585, -4.686], [1.553, 0.897, -2.781], [-1.553, 0.897, -2.781], [0.0, 3.586, -2.781], [-1.553, 2.69, -2.193], [0.0, 0.0, -2.193], [1.553, 2.69, -2.193], [-1.553, 2.69, -0.294], [0.0, 0.0, -0.294], [1.553, 2.69, -0.294], [1.553, 0.897, 0.294], [-1.553, 0.897, 0.294], [0.0, 3.586, 0.294], [1.553, 0.897, 2.193], [-1.553, 0.897, 2.193], [0.0, 3.586, 2.193], [-1.553, 2.69, 2.781], [0.0, 0.0, 2.781], [1.553, 2.69, 2.781], [-1.552, 2.69, 4.661], [0.001, 0.0, 4.661], [1.554, 2.69, 4.664], [1.553, 0.894, 5.292], [-1.551, 0.897, 5.292], [-0.002, 3.587, 5.292], [-1.549, 0.899, 7.161], [-3.106, 3.583, 7.161], [-0.005, 3.589, 7.161], [1.553, 2.691, 7.783], [0.0, 0.0, 7.811], [-1.554, 2.69, 7.811], [1.555, 2.691, 9.623], [0.001, 0.0, 9.668], [-1.552, 2.692, 9.669], [1.553, 0.911, 10.371], [0.014, 3.579, 10.37], [3.094, 3.58, 10.371], [0.038, 1.808, 11.929], [1.551, 4.432, 11.931], [3.064, 1.813, 11.934], [1.548, 2.685, 13.047], [0.038, 3.552, 14.243], [1.534, 0.949, 14.246], [3.051, 3.549, 14.247], [-1.584, 2.684, 16.526], [4.627, 2.678, 16.528], [1.52, 2.681, 16.585], [1.541, 0.864, 18.855], [3.1, 3.568, 18.854], [-0.021, 3.566, 18.855]]}, "structure_relaxed_in_r2scan": {"lattice_angstrom": [[4.659, 2.69, 0.0], [-4.659, 2.69, 0.0], [-0.003, 0.082, 36.367]], "species": ["Ti", "Ti", "Ti", "Ti", "Ti", "Ti", "N", "N", "N", "Al", "Al", "Al", "N", "N", "N", "Al", "Al", "Al", "N", "N", "N", "Al", "Al", "Al", "N", "N", "N", "Al", "Al", "Al", "N", "N", "N", "Al", "Al", "Al", "N", "N", "N", "Al", "Al", "Al", "N", "N", "N", "Al", "Al", "Al", "N", "N", "N", "Al", "Al", "Al", "N", "N", "N", "Al", "Al", "Al", "N", "N", "N", "Ti", "Ti", "Ti", "N", "Ti", "Ti", "Ti", "Ti", "Ti", "Ti", "Ti", "Ti", "Ti"], "cartesian_positions_angstrom": [[-1.827, 4.653, -15.468], [1.81, 4.67, -15.46], [0.006, 1.509, -15.456], [1.552, 0.902, -12.923], [0.0, 3.59, -13.156], [-1.551, 0.901, -12.911], [-4.658, 2.648, -12.154], [-1.519, 2.714, -12.155], [1.518, 2.713, -12.156], [-4.658, 2.678, -10.263], [1.541, 2.698, -10.263], [-1.542, 2.699, -10.263], [3.106, 3.588, -9.674], [-0.0, 3.588, -9.646], [-3.106, 3.588, -9.672], [1.553, 0.898, -7.773], [-1.553, 0.898, -7.773], [-0.001, 3.587, -7.76], [-1.556, 2.689, -7.169], [1.555, 2.69, -7.169], [-4.659, 2.693, -7.169], [-1.554, 2.69, -5.275], [-0.0, 0.002, -5.275], [1.554, 2.69, -5.275], [1.553, 0.897, -4.674], [-1.553, 0.897, -4.674], [0.0, 3.587, -4.676], [1.553, 0.897, -2.781], [-1.553, 0.897, -2.781], [0.0, 3.586, -2.781], [-1.553, 2.69, -2.193], [0.0, 0.0, -2.193], [1.553, 2.69, -2.193], [-1.553, 2.69, -0.294], [0.0, 0.0, -0.294], [1.553, 2.69, -0.294], [1.553, 0.897, 0.294], [-1.553, 0.897, 0.294], [0.0, 3.586, 0.294], [1.553, 0.897, 2.193], [-1.553, 0.897, 2.193], [0.0, 3.586, 2.193], [-1.553, 2.69, 2.781], [0.0, 0.0, 2.781], [1.553, 2.69, 2.781], [-1.553, 2.684, 4.671], [-0.0, -0.006, 4.671], [1.553, 2.685, 4.675], [1.553, 0.888, 5.277], [-1.551, 0.892, 5.278], [-0.002, 3.582, 5.278], [-1.55, 0.888, 7.169], [-3.106, 3.57, 7.166], [-0.004, 3.578, 7.169], [1.553, 2.676, 7.75], [-0.0, -0.01, 7.779], [-1.554, 2.679, 7.778], [1.552, 2.674, 9.621], [-0.004, -0.018, 9.669], [-1.548, 2.674, 9.668], [1.552, 0.897, 10.304], [0.017, 3.561, 10.289], [3.088, 3.562, 10.292], [0.03, 1.765, 11.886], [1.564, 4.475, 11.869], [3.06, 1.781, 11.884], [1.541, 2.7, 12.989], [0.037, 3.639, 14.13], [1.531, 1.015, 14.283], [3.018, 3.658, 14.159], [-1.362, 2.782, 16.417], [4.546, 2.649, 16.41], [1.479, 2.975, 16.507], [1.533, 0.992, 18.567], [3.112, 3.723, 18.675], [-0.01, 3.692, 18.884]]}}, {"contact_face": "(0001)", "contact_strains_percent": [5.8, 5.8], "area_angstrom2": 58.5, "formula": "Al63N71Ti42", "electron_barrier_eV": 0.59, "hole_barrier_eV": 5.01, "interface_energy_J_per_m2": -0.91, "rough_electron_barrier_at_the_opposite_face_eV": 2.62, "k_mesh": [4, 4, 1], "largest_force_eV_per_angstrom": 0.059, "relaxation_settled": true, "thickest_mixed_layer_angstrom": 1.2, "contact_atoms": 42, "contact_atoms_over_3.6_angstrom_from_the_semiconductors": 21, "structure_from_the_learned_potential": {"lattice_angstrom": [[6.212, 5.38, 0.0], [-7.765, 2.69, 0.0], [0.414, -3.632, 36.446]], "species": ["Ti", "Ti", "Ti", "Ti", "Ti", "Ti", "Ti", "Ti", "Ti", "Ti", "Ti", "Ti", "Ti", "Ti", "N", "N", "N", "N", "N", "N", "N", "Al", "Al", "Al", "Al", "Al", "Al", "Al", "N", "N", "N", "N", "N", "N", "N", "Al", "Al", "Al", "Al", "Al", "Al", "Al", "N", "N", "N", "N", "N", "N", "N", "Al", "Al", "Al", "Al", "Al", "Al", "Al", "N", "N", "N", "N", "N", "N", "N", "Al", "Al", "Al", "Al", "Al", "Al", "Al", "N", "N", "N", "N", "N", "N", "N", "Al", "Al", "Al", "Al", "Al", "Al", "Al", "N", "N", "N", "N", "N", "N", "N", "Al", "Al", "Al", "Al", "Al", "Al", "Al", "N", "N", "N", "N", "N", "N", "N", "Al", "Al", "Al", "Al", "Al", "Al", "Al", "N", "N", "N", "N", "N", "N", "N", "Al", "Al", "Al", "Al", "Al", "Al", "Al", "N", "N", "N", "N", "N", "N", "N", "Al", "Al", "Al", "Al", "Al", "Al", "Al", "N", "N", "N", "N", "N", "N", "N", "Ti", "Ti", "Ti", "Ti", "Ti", "Ti", "Ti", "N", "Ti", "Ti", "Ti", "Ti", "Ti", "Ti", "Ti", "Ti", "Ti", "Ti", "Ti", "Ti", "Ti", "Ti", "Ti", "Ti", "Ti", "Ti", "Ti", "Ti", "Ti"], "cartesian_positions_angstrom": [[-2.212, 4.686, -15.666], [-5.033, 3.451, -15.499], [-2.317, 1.597, -15.593], [0.36, 2.962, -15.574], [3.227, 3.889, -15.479], [0.875, 5.927, -15.523], [-1.63, 7.695, -15.455], [1.561, 4.458, -13.021], [4.637, 4.476, -12.982], [-3.142, 1.786, -12.987], [-4.644, 4.544, -12.98], [0.022, 7.184, -12.953], [-0.01, 1.779, -13.01], [-1.522, 4.458, -13.009], [-4.651, 2.712, -12.158], [1.543, 2.685, -12.16], [0.005, 5.37, -12.181], [3.094, 5.379, -12.157], [-1.554, 2.678, -12.175], [-1.552, 8.07, -12.181], [-3.08, 5.379, -12.159], [-4.655, 2.695, -10.223], [0.002, 5.376, -10.238], [3.103, 5.379, -10.229], [-3.1, 5.378, -10.23], [1.552, 2.69, -10.23], [-1.553, 2.688, -10.241], [-7.765, 2.691, -10.23], [1.55, 6.277, -9.664], [-0.002, 3.586, -9.666], [3.108, 3.584, -9.664], [-3.102, 3.586, -9.661], [-6.213, 3.586, -9.663], [-1.548, 6.277, -9.667], [-1.553, 0.896, -9.667], [1.552, 6.276, -7.748], [-0.001, 3.586, -7.75], [3.106, 3.586, -7.749], [-3.103, 3.587, -7.747], [-6.213, 3.586, -7.747], [-1.553, 0.898, -7.75], [-1.551, 6.277, -7.75], [-0.001, -0.0, -7.176], [1.552, 2.689, -7.176], [-4.658, 2.69, -7.178], [-1.552, 2.689, -7.174], [3.107, 5.379, -7.178], [-3.105, 5.381, -7.177], [0.0, 5.379, -7.176], [-4.658, 2.689, -5.267], [-3.105, 5.38, -5.267], [-1.552, 2.689, -5.266], [0.001, 5.38, -5.267], [0.001, 0.0, -5.266], [1.553, 2.69, -5.267], [3.107, 5.379, -5.267], [-6.212, 3.586, -4.686], [3.106, 3.586, -4.686], [-3.106, 3.586, -4.686], [-1.553, 6.276, -4.685], [-1.553, 0.896, -4.685], [0.0, 3.586, -4.685], [1.553, 6.276, -4.686], [-6.212, 3.586, -2.781], [3.106, 3.586, -2.781], [-3.106, 3.586, -2.781], [-1.553, 6.276, -2.781], [-1.553, 0.897, -2.781], [0.0, 3.586, -2.781], [1.553, 6.276, -2.781], [-4.659, 2.69, -2.193], [-3.106, 5.38, -2.193], [-1.553, 2.69, -2.193], [0.0, 5.38, -2.193], [0.0, 0.0, -2.193], [1.553, 2.69, -2.193], [3.106, 5.38, -2.193], [-4.659, 2.69, -0.294], [-3.106, 5.38, -0.294], [-1.553, 2.69, -0.294], [0.0, 5.38, -0.294], [0.0, 0.0, -0.294], [1.553, 2.69, -0.294], [3.106, 5.38, -0.294], [-6.212, 3.586, 0.294], [3.106, 3.586, 0.294], [-3.106, 3.586, 0.294], [-1.553, 6.276, 0.294], [-1.553, 0.897, 0.294], [0.0, 3.586, 0.294], [1.553, 6.276, 0.294], [-6.212, 3.586, 2.193], [3.106, 3.586, 2.193], [-3.106, 3.586, 2.193], [-1.553, 6.276, 2.193], [-1.553, 0.897, 2.193], [0.0, 3.586, 2.193], [1.553, 6.276, 2.193], [-4.659, 2.69, 2.781], [-3.106, 5.38, 2.781], [-1.553, 2.69, 2.781], [0.0, 5.38, 2.781], [0.0, 0.0, 2.781], [1.553, 2.69, 2.781], [3.106, 5.38, 2.781], [-4.658, 2.69, 4.659], [-3.106, 5.379, 4.662], [-1.553, 2.689, 4.659], [0.001, 5.379, 4.661], [0.002, 0.0, 4.661], [1.553, 2.69, 4.66], [3.107, 5.38, 4.659], [-6.21, 3.586, 5.294], [3.104, 3.587, 5.294], [-3.106, 3.584, 5.294], [-1.553, 6.276, 5.294], [-1.553, 0.897, 5.293], [-0.001, 3.584, 5.292], [1.554, 6.276, 5.292], [-1.554, 0.898, 7.158], [-0.0, 3.584, 7.157], [1.555, 6.277, 7.157], [-1.554, 6.279, 7.161], [-3.106, 3.584, 7.161], [3.103, 3.588, 7.159], [-6.212, 3.588, 7.161], [-3.111, 5.378, 7.792], [0.004, 5.378, 7.79], [-0.002, 0.006, 7.802], [1.553, 2.69, 7.806], [-1.551, 2.688, 7.811], [3.106, 5.382, 7.809], [-4.66, 2.689, 7.809], [-3.114, 5.379, 9.635], [0.012, 5.379, 9.634], [-0.007, 0.015, 9.655], [1.545, 2.693, 9.656], [-1.541, 2.674, 9.665], [3.11, 5.391, 9.663], [-4.656, 2.68, 9.66], [-1.556, 6.276, 10.303], [3.106, 3.592, 10.375], [-3.097, 3.58, 10.373], [-6.212, 3.586, 10.386], [0.002, 3.588, 10.378], [1.551, 6.278, 10.379], [-1.554, 0.891, 10.4], [-1.538, 4.53, 11.858], [4.651, 4.415, 11.941], [-4.666, 4.47, 11.885], [-3.093, 1.853, 11.968], [1.55, 4.503, 11.913], [-0.086, 7.108, 11.911], [0.082, 1.776, 12.005], [-1.606, 6.228, 13.078], [-2.982, 5.044, 14.12], [-0.035, 5.348, 14.158], [6.033, 5.247, 14.275], [1.89, 2.902, 14.114], [-4.912, 2.722, 14.079], [-1.39, 2.629, 14.184], [-3.146, 0.156, 14.156], [1.597, 5.106, 16.457], [-3.711, 6.273, 16.378], [-1.82, 1.137, 16.498], [-1.25, 4.251, 16.444], [-0.415, 7.112, 16.53], [0.939, 1.992, 16.398], [-4.037, 3.283, 16.483], [-3.638, 1.331, 18.684], [5.285, 4.816, 18.627], [-0.537, 2.517, 18.725], [-0.118, 5.476, 18.804], [-5.818, 3.368, 18.708], [2.382, 3.64, 18.701], [-2.937, 4.379, 18.735]]}, "structure_relaxed_in_r2scan": {"lattice_angstrom": [[6.212, 5.38, 0.0], [-7.765, 2.69, 0.0], [0.436, -3.701, 36.368]], "species": ["Ti", "Ti", "Ti", "Ti", "Ti", "Ti", "Ti", "Ti", "Ti", "Ti", "Ti", "Ti", "Ti", "Ti", "N", "N", "N", "N", "N", "N", "N", "Al", "Al", "Al", "Al", "Al", "Al", "Al", "N", "N", "N", "N", "N", "N", "N", "Al", "Al", "Al", "Al", "Al", "Al", "Al", "N", "N", "N", "N", "N", "N", "N", "Al", "Al", "Al", "Al", "Al", "Al", "Al", "N", "N", "N", "N", "N", "N", "N", "Al", "Al", "Al", "Al", "Al", "Al", "Al", "N", "N", "N", "N", "N", "N", "N", "Al", "Al", "Al", "Al", "Al", "Al", "Al", "N", "N", "N", "N", "N", "N", "N", "Al", "Al", "Al", "Al", "Al", "Al", "Al", "N", "N", "N", "N", "N", "N", "N", "Al", "Al", "Al", "Al", "Al", "Al", "Al", "N", "N", "N", "N", "N", "N", "N", "Al", "Al", "Al", "Al", "Al", "Al", "Al", "N", "N", "N", "N", "N", "N", "N", "Al", "Al", "Al", "Al", "Al", "Al", "Al", "N", "N", "N", "N", "N", "N", "N", "Ti", "Ti", "Ti", "Ti", "Ti", "Ti", "Ti", "N", "Ti", "Ti", "Ti", "Ti", "Ti", "Ti", "Ti", "Ti", "Ti", "Ti", "Ti", "Ti", "Ti", "Ti", "Ti", "Ti", "Ti", "Ti", "Ti", "Ti", "Ti"], "cartesian_positions_angstrom": [[-2.114, 4.793, -15.659], [-4.974, 3.482, -15.539], [-2.438, 1.635, -15.593], [0.395, 2.888, -15.502], [3.24, 3.937, -15.505], [0.806, 5.916, -15.541], [-1.634, 7.805, -15.527], [1.566, 4.456, -13.051], [4.617, 4.457, -12.982], [-3.143, 1.766, -12.981], [-4.652, 4.556, -12.987], [0.021, 7.17, -12.973], [-0.01, 1.808, -12.956], [-1.511, 4.456, -13.009], [-4.661, 2.714, -12.177], [1.561, 2.696, -12.151], [0.006, 5.371, -12.185], [3.094, 5.38, -12.152], [-1.571, 2.683, -12.159], [-1.553, 8.063, -12.208], [-3.078, 5.377, -12.157], [-4.658, 2.694, -10.265], [0.0, 5.375, -10.272], [3.103, 5.38, -10.254], [-3.099, 5.377, -10.257], [1.556, 2.691, -10.251], [-1.557, 2.688, -10.258], [-7.766, 2.688, -10.275], [1.549, 6.278, -9.664], [-0.001, 3.586, -9.66], [3.11, 3.585, -9.656], [-3.107, 3.585, -9.656], [-6.215, 3.583, -9.665], [-1.547, 6.279, -9.666], [-1.55, 0.893, -9.662], [1.551, 6.276, -7.77], [-0.0, 3.586, -7.769], [3.108, 3.586, -7.766], [-3.106, 3.585, -7.765], [-6.214, 3.583, -7.771], [-1.55, 0.894, -7.77], [-1.55, 6.277, -7.771], [0.0, -0.002, -7.166], [1.553, 2.688, -7.169], [-4.66, 2.689, -7.168], [-1.552, 2.688, -7.167], [3.106, 5.38, -7.169], [-3.103, 5.38, -7.168], [0.0, 5.378, -7.167], [-4.659, 2.689, -5.275], [-3.105, 5.379, -5.275], [-1.553, 2.689, -5.275], [0.0, 5.379, -5.275], [0.0, -0.001, -5.274], [1.553, 2.689, -5.276], [3.106, 5.38, -5.276], [-6.211, 3.586, -4.674], [3.106, 3.586, -4.675], [-3.106, 3.586, -4.674], [-1.552, 6.276, -4.673], [-1.553, 0.896, -4.674], [0.0, 3.586, -4.674], [1.553, 6.276, -4.674], [-6.212, 3.586, -2.781], [3.106, 3.586, -2.781], [-3.106, 3.586, -2.781], [-1.553, 6.276, -2.781], [-1.553, 0.897, -2.781], [0.0, 3.586, -2.781], [1.553, 6.276, -2.781], [-4.659, 2.69, -2.193], [-3.106, 5.38, -2.193], [-1.553, 2.69, -2.193], [0.0, 5.38, -2.193], [0.0, 0.0, -2.193], [1.553, 2.69, -2.193], [3.106, 5.38, -2.193], [-4.659, 2.69, -0.294], [-3.106, 5.38, -0.294], [-1.553, 2.69, -0.294], [0.0, 5.38, -0.294], [0.0, 0.0, -0.294], [1.553, 2.69, -0.294], [3.106, 5.38, -0.294], [-6.212, 3.586, 0.294], [3.106, 3.586, 0.294], [-3.106, 3.586, 0.294], [-1.553, 6.276, 0.294], [-1.553, 0.897, 0.294], [0.0, 3.586, 0.294], [1.553, 6.276, 0.294], [-6.212, 3.586, 2.193], [3.106, 3.586, 2.193], [-3.106, 3.586, 2.193], [-1.553, 6.276, 2.193], [-1.553, 0.897, 2.193], [0.0, 3.586, 2.193], [1.553, 6.276, 2.193], [-4.659, 2.69, 2.781], [-3.106, 5.38, 2.781], [-1.553, 2.69, 2.781], [0.0, 5.38, 2.781], [0.0, 0.0, 2.781], [1.553, 2.69, 2.781], [3.106, 5.38, 2.781], [-4.66, 2.691, 4.674], [-3.107, 5.381, 4.676], [-1.555, 2.691, 4.673], [-0.001, 5.381, 4.676], [-0.001, 0.002, 4.675], [1.552, 2.692, 4.674], [3.105, 5.381, 4.673], [-6.212, 3.589, 5.277], [3.104, 3.589, 5.277], [-3.107, 3.587, 5.277], [-1.554, 6.279, 5.277], [-1.555, 0.899, 5.275], [-0.002, 3.587, 5.275], [1.553, 6.279, 5.276], [-1.555, 0.901, 7.167], [-0.003, 3.586, 7.168], [1.554, 6.279, 7.17], [-1.555, 6.281, 7.173], [-3.108, 3.586, 7.171], [3.102, 3.592, 7.17], [-6.212, 3.589, 7.17], [-3.112, 5.38, 7.759], [0.001, 5.38, 7.758], [-0.003, 0.009, 7.764], [1.551, 2.693, 7.769], [-1.555, 2.691, 7.772], [3.106, 5.385, 7.773], [-4.661, 2.692, 7.772], [-3.116, 5.384, 9.641], [0.008, 5.38, 9.641], [-0.01, 0.019, 9.652], [1.542, 2.693, 9.655], [-1.55, 2.682, 9.663], [3.11, 5.395, 9.666], [-4.658, 2.682, 9.663], [-1.558, 6.285, 10.239], [3.097, 3.6, 10.294], [-3.101, 3.585, 10.296], [-6.212, 3.586, 10.302], [-0.003, 3.585, 10.295], [1.552, 6.281, 10.296], [-1.555, 0.901, 10.314], [-1.555, 4.534, 11.823], [4.651, 4.394, 11.9], [-4.656, 4.5, 11.828], [-3.084, 1.852, 11.939], [1.536, 4.516, 11.866], [-0.1, 7.134, 11.87], [0.062, 1.788, 11.942], [-1.609, 6.247, 13.021], [-2.958, 5.059, 14.073], [-0.043, 5.42, 14.088], [6.042, 5.288, 14.183], [1.877, 2.931, 14.049], [-4.915, 2.783, 14.02], [-1.338, 2.665, 14.18], [-3.119, 0.188, 14.154], [1.586, 5.049, 16.396], [-3.821, 6.178, 16.356], [-1.622, 0.95, 16.464], [-1.266, 4.256, 16.396], [-0.487, 7.078, 16.435], [1.082, 1.966, 16.358], [-3.944, 3.007, 16.449], [-3.484, 1.198, 18.606], [5.358, 4.673, 18.606], [-0.505, 2.528, 18.616], [-0.038, 5.496, 18.709], [-5.864, 3.241, 18.623], [2.357, 3.546, 18.608], [-2.952, 4.366, 18.636]]}}], "notes_on_the_results": {"notes": ["in cells 1, 2 and 3 one or more of the contact's atoms have at least four N neighbours, as in their nitride, which the mixed layer's thickness can miss; the barrier is that of this reacted interface", "in cells 1, 2 and 3 the two interfaces together hold much more N than the semiconductor's formula gives, as the search could add and remove atoms; a real contact with less N to draw on could have another barrier", "a negative interface energy may mean that the two crystals gain by reacting, or may come from where a free chemical potential was put in its range. The barrier is that of the arrangements found, and another search could give a different one", "the search could add or remove atoms at the chemical potentials given, as if from a reservoir, and the interface energy includes what that gained; had the two crystals been their only source, with pure elements left over, the same cells would give 0.84 J/m², or less if those elements reacted in turn"]}, "run_times": ["structure search with the learned potential PET-MAD, 4 runs (76 to 183 atoms): 302 to 727 s each on 16 vCPUs (AMD EPYC, Intel Xeon).", "r²SCAN relaxation in our DFT code, 3 runs (76 to 179 atoms): 167 to 342 s each on 16 vCPUs (AMD EPYC, Intel Xeon).", "r²SCAN single point in our DFT code (179 atoms): 1,804 s on 16 vCPUs (AMD EPYC).", "r²SCAN single point in our DFT code, 2 runs (76 to 176 atoms): 56 to 373 s each on 16 vCPUs (AMD EPYC, Intel Xeon)."]}